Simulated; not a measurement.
{"formula": "La8RhPt2", "space_group": "C2/m", "property": "magnetic ground state among collinear orders", "method": {"name": "r²SCAN", "program": "dft", "known_error": "On metals with no moment on V to Ni or in an f shell in our tests, it told rightly whether a magnet has a net moment or is an antiferromagnet in 4 of 7, gave moments to 7 of 18 that have no magnetic order, and made weak magnets' moments several times too large. Its competing phases and elements may have used any of our builds. Put on one zero, their energies agreed within 0.13 meV per atom in nine of ten, but about one magnetic run in fifty ended in another state."}, "notes": ["The moments are spins alone, and a site's is that within a sphere whose radius is about 0.4 of its atom's shortest bond.", "A label such as La1 counts that element's sites, in the structure's order.", "The values with spin–orbit coupling rest on a further run, with no atom moved and the spins started along c. All the others leave it out.", "The polarisation is averaged over about 0.1 eV."], "caution": "Some of these results are doubtful; see the notes after them.", "values": {"magnetic_order": "ferromagnetic", "kind_of_order_is_decided_in_this_method": false, "net_moment_μB_per_formula_unit": 1.08, "magnetisation_T": 0.035, "site_moments_μB": {"La1": 0.09, "La2": 0.05, "La3": -0.07, "La4": 0.08}, "spin_polarisation_at_fermi_level_percent": 8, "with_spin_orbit": {"net_spin_moment_μB_per_formula_unit": 1.18}, "without_it_on_the_same_k_points": {"net_spin_moment_μB_per_formula_unit": 1.17}, "list_of_orders": [{"order": "parallel spins", "energy_meV_per_magnetic_atom": 0}, {"order": "weak moments", "energy_meV_per_magnetic_atom": 1.8}, {"order": "no moments", "energy_meV_per_magnetic_atom": 11.4}]}, "structure": {"cell": {"a": 19.239, "b": 4.034, "c": 9.284, "beta": 93.92}, "sites": [["La", "4i", 0.095, 0, 0.5326], ["La", "4i", 0.1546, 0, 0.9737], ["La", "4i", 0.275, 0, 0.666], ["La", "4i", 0.4933, 0, 0.7915], ["Rh", "2a", 0, 0, 0], ["Pt", "4i", 0.3349, 0, 0.263]], "relaxed_in": "r²SCAN", "starting_structure": "a calculated one from the Alexandria database"}, "ground_state": {"method": "r²SCAN", "program": "dft", "energy_above_hull_meV_per_atom": 42}, "notes_on_the_results": {"notes": ["By their coarse meshes of k-points, the list's energies can be several meV off.", "The magnetic order is undecided, since the lowest states are too close to rank with confidence. One of them has a net moment of 0.6 μB per formula unit, and the values are for another. DFT often gives a metal weak moments that the real one lacks, so this one's may not be real.", "This is the lowest state found from 11 collinear starts. The list's distances and energies, per La, are from rougher runs with fewer k-points, on the structure relaxed from parallel spins. With the two compared states relaxed and with the full k-points, the best other state, which has no moments, lies 8.2 meV per La higher."]}}